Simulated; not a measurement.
{"formula": "RbMnPuCl6", "space_group": "P-31c", "property": "electric field gradients and quadrupole couplings", "method": {"name": "r²SCAN+U (U = 1.7 eV on Mn and 1 eV on Pu)", "program": "dft", "known_error": "In our tests on 74 crystals, none a known magnet or with a U, 83 quadrupole couplings lay typically 10% from the measured ones, but small ones can be far off, and in four salts with nearly degenerate d orbitals Fe's Mössbauer splittings were mostly 1.6 to 3 times too large."}, "notes": ["The gradients are for atoms at rest. Vzz is the tensor's principal value of largest size. A coupling is the size of eQVzz/h, for the isotope's tabulated quadrupole moment Q (Stone, IAEA, INDC(NDS)-0833, 2021).", "Spin–orbit coupling is left out, which can move the gradients at and beside Pu. In our tests it moved some heavy elements' by next to nothing, and Bi's in Bi₂Se₃ by over half.", "The remaining notes are on the crystal's structure and ground state.", "In our tests on five chlorides and bromides, the gap in r²SCAN with a U was up to 1.5 eV too narrow.", "With spin–orbit coupling a gap in r²SCAN+U is usually too narrow, so it needn't be nearer the real one than the gap without.", "r²SCAN+U can choose the wrong magnetic order, or give one to a crystal that really has none."], "caution": "The crystal's structure or ground state is in some doubt; see the notes after the results.", "values": {"sites": {"Rb": {"Vzz_1e21_V_per_m2": -1.56, "asymmetry": 0.14, "isotope": "87Rb", "quadrupole_coupling_size_MHz": 5.05, "highest_NQR_line_MHz": 2.53}, "Mn": {"Vzz_1e21_V_per_m2": -0.23, "asymmetry": 0.76, "isotope": "55Mn", "quadrupole_coupling_size_MHz": 1.85, "highest_NQR_line_MHz": 0.509}, "Pu": {"Vzz_1e21_V_per_m2": null}, "Cl": {"Vzz_1e21_V_per_m2": -4.92, "asymmetry": 0.5, "isotope": "35Cl", "quadrupole_coupling_size_MHz": 9.72, "highest_NQR_line_MHz": 5.06}}}, "structure": {"cell": {"a": 6.913, "c": 14.297}, "sites": [["Rb", "2b", 0, 0, 0], ["Mn", "2c", "1/3", "2/3", 0.25], ["Pu", "2d", "2/3", "1/3", 0.25], ["Cl", "12i", 0.0195, 0.3796, 0.1459]], "relaxed_in": "r²SCAN+U (U = 1.7 eV on Mn and 1 eV on Pu)", "starting_structure": "a calculated one from the Alexandria database"}, "ground_state": {"method": "r²SCAN+U", "program": "dft", "energy_above_hull_meV_per_atom": 22, "magnetic_order": "antiferromagnetic"}, "notes_on_the_results": {"notes": ["In 10²¹ V/m², Vzz comes out as +12.5 (asymmetry 0.31) at Pu. That isn't given as a value, since the f shell may be partly filled, and this calculation can't be relied on for which of its orbitals are filled.", "By Löwdin's projections, Cl's p orbital along the axis of Vzz holds 1.89 electrons, and the two across it 1.83 each on average. These counts move charge from anions to cations, so they compare only between sites with like neighbours, and to about 0.03 electron. In our tests an imbalance of under 0.2 electron followed the gradient poorly.", "The gradients are those of the magnetic state, whose order, uneven filling of the orbitals or slight distortion can give a site a gradient or an asymmetry that the structure's symmetry forbids. Where it makes a site's atoms differ, the largest is given. Vzz runs from −4.92 to −4.42 at Cl. An NQR line leaves out the hyperfine field of that order, which would split it.", "The remaining notes are on the crystal's structure and ground state.", "The ground state's moments on plutonium are the spins alone, without the orbital moments that spin–orbit coupling brings. The real moments on plutonium, and their order, may be quite different, or they may vanish.", "An order of the f orbitals shifts atoms by up to 0.02 Å, which is averaged out in the structure that is given.", "The electrons with a U may settle in several states, and this is the lowest that a search found in this cell."]}, "run_times": {"this_property": ["r²SCAN+U single point with electric field gradients (18 atoms, 75 k-points, spin-polarised): 62 s on 16 vCPUs (AMD EPYC).", "r²SCAN+U single point (18 atoms, 75 k-points, spin-polarised): 94 s on 16 vCPUs (AMD EPYC).", "Together these used 42 vCPU-minutes."]}}